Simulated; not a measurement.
{"formula": "GaCrIrO6", "space_group": "P4_2nm", "property": "magnetic ground state among collinear orders", "method": {"name": "r²SCAN+U (U = 1 eV on Cr)", "program": "dft", "known_error": "On oxides and halides with a U in our tests, it told rightly whether a magnet has a net moment or is an antiferromagnet in 158 of 184, missed measured ordered moments by 0.3 μB on average, and gave an order to 10 of 11 that really have none. Its competing phases and elements may have used any of our builds. Put on one zero, their energies agreed within 0.13 meV per atom in nine of ten, but about one magnetic run in fifty ended in another state."}, "notes": ["The moments are spins alone, and a site's is that within a sphere whose radius is about 0.4 of its atom's shortest bond. That holds only a third to three quarters of a 4d or 5d ion's spin.", "A label such as O1 counts that element's sites, in the structure's order.", "The values with spin–orbit coupling rest on a further run, with no atom moved and the spins started along c. All the others leave it out.", "With spin–orbit coupling a gap in r²SCAN+U is usually too narrow, so it needn't be nearer the real one than the gap without.", "The magnetic orders were compared without spin–orbit coupling, which is strong on Ir, and can change which is lowest."], "caution": "Some of these results are doubtful; see the notes after them.", "structure": {"cell": {"a": 4.478, "c": 9.069}, "sites": [["Ga", "2a", 0, 0, 0], ["Cr", "2a", 0, 0, 0.3327], ["Ir", "2a", 0, 0, 0.6674], ["O", "4c", 0.1926, 0.1926, 0.4986], ["O", "4c", 0.1966, 0.1966, 0.8323], ["O", "4c", 0.199, 0.199, 0.1683]], "relaxed_in": "r²SCAN+U (U = 1 eV on Cr)", "starting_structure": "a calculated one from the Alexandria database"}, "values": {"magnetic_order": "antiferromagnetic", "kind_of_order_is_decided_in_this_method": true, "net_moment_μB_per_formula_unit": 0.0, "site_moments_μB": {"Cr": [2.1, -2.1], "Ir": [0.31, -0.31], "O1": [0.11, -0.11], "O2": [0.14, -0.14], "O3": [0.1, -0.1]}, "with_spin_orbit": {"sizes_of_spin_moments_μB": {"Cr": 2.1, "Ir": 0.26}}, "without_it_on_the_same_k_points": {"sizes_of_spin_moments_μB": {"Cr": 2.1, "Ir": 0.31}}, "list_of_orders": [{"order": "the ground state's order (spins opposed in all of the Cr–Cr pairs at 4.48 Å and half at 5.53 Å)", "energy_meV_per_magnetic_atom": -118}, {"order": "spins opposed in half of the Cr–Cr pairs at 4.48 Å and half at 5.53 Å", "energy_meV_per_magnetic_atom": -37}, {"order": "spins opposed in none of the Cr–Cr pairs at 4.48 Å and all at 5.53 Å", "energy_meV_per_magnetic_atom": -29}, {"order": "spins opposed in none of the Cr–Cr pairs at 4.48 Å and half at 5.53 Å", "energy_meV_per_magnetic_atom": -18.0}, {"order": "parallel spins", "energy_meV_per_magnetic_atom": 0}]}, "ground_state": {"method": "r²SCAN+U", "program": "dft", "energy_above_hull_meV_per_atom": 20}, "notes_on_the_results": {"notes": ["By their coarse meshes of k-points, the list's energies can be several meV off.", "Spins are opposed in all of the Cr–Cr pairs at 4.48 Å and in half at 5.53 Å. The spins form (111) layers 1.5 Å apart, two up and two down.", "This is the lowest state found from 21 collinear starts. The list's distances and energies, per Cr, are from rougher runs with fewer k-points, on the structure relaxed from parallel spins. With the two compared states relaxed and with the full k-points, this state lies 120 meV per Cr below parallel spins. The list leaves out further states, from −70 up. In the list, the states at −29, −18.0 and 0 are metals.", "The electrons with a U may settle in several states, and this is the lowest that a search found in this cell.", "The crystal has moments on Ir, which has no U, and in our tests on such compounds so narrow a gap in r²SCAN+U was typically a seventh of HSE06's."]}}